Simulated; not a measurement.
{"material": "amorphous SiO₂/largely crystalline HfO₂ with an oxide layer of 50% In and 50% Li, at 3.6×10¹⁴ cations/cm²", "family": "thinner and thicker dipole layers between amorphous silica and largely crystalline hafnia", "design": {"dopant": "Li", "codopant": "In", "share": 50, "cations": 4}, "added_cations_1e14_per_cm2": {"In": 1.81, "Li": 1.81}, "method": "Learned potentials made this structure. NEP89 quenched the two films, and PET-MAD relaxed them, and then, with every mass set to 25 u, melted the middle of the stack at 5000 K, held it at 3200 K for 4.5 ps, cooled it to 1400 K in 9 ps and then to 100 K, and relaxed it. r²SCAN at 500 eV (PAW, Γ point, dipole correction) then relaxed it for up to 12 steps, towards 0.12 eV/Å. Atoms tagged 0 stayed where the potentials put them, and those tagged 2 moved as one body. The undoped stacks' and crystalline oxides' values were calculated beforehand in the DFT code, with the same PAW files. A threshold shift is the vacuum step of a blank, which is the same stack with a layer of HfO₂, less this stack's. The blank's layer has as many cations as this one. What HSE06 adds to the blank is taken from a blank with eight. No cell was tested for whether bonds still join the silica to the hafnia.", "check_against_measurements": "At this dose the method failed its check. With La, Al and Y, mean shifts from the blank were 0.165 V off, where predicting no shift gives 0.166, though the three came out in the measured order. From the stack with no layer, which wasn't the check's zero, they were 0.05 V off. The measured values were interpolated or scaled from other doses, and the other elements and quantities are unchecked at this one. No measured shift was compared for In. No measured shift was compared for Li.", "limits": "There is no silicon channel, gate metal or fixed charge, and the layer was put at the interface by hand. The potentials have no explicit long-range electrostatics. PET-MAD's energies favour large dipoles more than r²SCAN's do, so it probably exaggerates differences between layers. The slab's free faces can set its gap. The melt's height is fixed by an assumed volume for each oxide, which the added thickness mostly repeats.", "note": "This is one small glass. Its step scatters from glass to glass by 0.6 to 1.2 V, depending on the layer, so only the mean of many is a prediction. A state's shares are as the DFT code divides it among the atoms, and another division would give other shares.", "zero_of_the_shifts": "The blank only adds HfO₂ to HfO₂, which should shift nothing, yet its vacuum step lies 0.21 ± 0.05 V from that of the stack with no layer, for an unknown cause. So the zero of these shifts is unsure by about that much, and those from the blank were mostly more negative than the measured ones.", "threshold_shift_of_all_cells_V": {"mean": -0.477, "standard_error": 0.083, "cells": 128, "mean_from_the_stack_with_no_layer": -0.264}, "r2SCAN": {"vacuum_step_hafnia_less_silica_eV": -0.658, "slab_gap_eV": 3.999, "highest_filled_state_shares": {"O": 0.96, "Si": 0.0, "Hf": 0.04, "Li": 0.0, "In": 0.0}, "lowest_empty_state_shares": {"O": 0.56, "Si": 0.04, "Hf": 0.24, "Li": 0.02, "In": 0.15}, "threshold_shift_V": -1.18, "largest_force_left_eV_per_angstrom": 0.118, "dopants": {"In": {"effective_coordination_number": 4.38, "oxygen_bond_angstrom": 2.062, "share_of_its_oxygens_on_Si": 0.5, "share_of_its_oxygens_on_Hf": 0.5}, "Li": {"effective_coordination_number": 2.89, "oxygen_bond_angstrom": 2.03, "share_of_its_oxygens_on_Si": 0.67, "share_of_its_oxygens_on_Hf": 0.5}}, "Si_O_Si_bridges": 40, "oxygens_on_one_Si": 16, "O_O_bonds": 0}, "structure_from_the_learned_potentials": {"cell_angstrom": [10.5, 10.5, 27.0], "elements": "O Si Si O O Si Si O O Si O O O O O O Si Si O O O O O Si O O O O O Si O O Si Si Si O O O O O Si O Si O O Si O Si O O O O O O Si Si Si O Si O Si O O O O O Si Si Si O O O O O O O Hf O O Hf Hf O Hf O Hf O O Hf O O O Hf O O Hf O Hf O O Hf O O O O Hf O O O Hf Hf O O O Hf O Hf O Hf O O O Hf O Hf O Hf O O O Hf O O Hf O O Hf O Hf O O O Hf O O O O Li Li In O O In", "tags": "01110110100100100000110011110000010110001101001101000110001101001101100012212112121121211212222111121122221221122221211121122112121112212211212211111111", "positions_angstrom": [[3.617, 1.126, 7.212], [9.513, 8.799, 14.454], [7.04, 1.73, 10.805], [7.736, 0.76, 9.752], [2.63, 7.328, 5.385], [7.536, 4.432, 11.685], [2.772, 1.552, 11.22], [6.095, 4.151, 5.622], [5.848, 0.612, 15.747], [1.507, 3.139, 6.008], [9.418, 0.23, 5.839], [1.859, 8.302, 9.855], [2.141, 4.634, 5.769], [0.182, 6.115, 5.831], [6.073, 2.721, 9.945], [10.441, 2.784, 5.676], [6.279, 2.517, 5.812], [1.749, 6.162, 6.161], [7.219, 9.412, 6.691], [8.988, 1.961, 7.762], [2.412, 10.477, 11.593], [8.449, 10.002, 14.243], [2.459, 2.173, 5.111], [8.832, 9.543, 6.792], [6.021, 4.167, 12.189], [4.232, 9.06, 10.33], [5.934, 6.116, 14.119], [2.873, 7.982, 12.358], [9.32, 8.074, 6.395], [2.61, 7.685, 8.481], [4.846, 8.746, 6.152], [6.202, 2.205, 7.411], [6.778, 5.261, 6.613], [5.633, 7.21, 15.304], [9.443, 6.507, 6.767], [6.536, 0.901, 12.063], [10.281, 1.22, 10.082], [1.699, 2.822, 7.603], [9.465, 6.393, 8.399], [7.808, 2.2, 5.361], [9.66, 6.382, 12.559], [5.292, 6.852, 11.125], [3.26, 8.761, 5.928], [10.277, 4.408, 10.046], [5.09, 1.649, 5.096], [9.194, 1.832, 6.137], [2.79, 1.538, 9.619], [2.806, 8.994, 11.079], [9.324, 9.931, 8.29], [7.762, 5.232, 10.283], [3.969, 6.852, 8.794], [2.619, 8.9, 7.406], [6.53, 4.688, 8.112], [9.106, 7.626, 13.398], [4.76, 3.231, 12.72], [3.077, 2.262, 8.239], [6.088, 8.315, 7.058], [6.265, 6.781, 6.568], [9.306, 5.638, 9.852], [0.56, 9.21, 14.066], [3.602, 1.123, 5.581], [4.213, 2.087, 11.713], [8.343, 5.433, 6.268], [1.749, 6.509, 7.769], [10.498, 3.265, 13.514], [8.524, 5.185, 12.707], [5.746, 3.326, 8.489], [9.164, 0.915, 9.0], [4.99, 7.706, 9.797], [5.972, 8.356, 8.691], [3.092, 10.142, 5.078], [4.138, 3.494, 8.339], [1.768, 2.582, 11.906], [0.234, 8.043, 19.898], [0.282, 9.794, 21.853], [3.924, 1.262, 17.35], [1.648, 9.792, 20.378], [2.0, 7.853, 16.271], [2.491, 2.75, 14.832], [6.897, 2.786, 20.397], [7.956, 8.055, 17.585], [5.486, 1.04, 19.908], [0.452, 8.077, 17.666], [2.884, 10.372, 14.711], [9.489, 4.537, 21.489], [2.857, 6.169, 14.441], [8.341, 9.79, 21.918], [0.038, 4.627, 17.766], [10.485, 1.152, 15.929], [8.008, 4.536, 20.11], [9.585, 8.216, 15.976], [6.897, 6.287, 20.396], [3.084, 9.79, 21.913], [8.343, 6.29, 21.918], [1.648, 2.792, 20.375], [6.775, 9.732, 18.252], [2.421, 8.478, 14.422], [4.565, 8.116, 14.415], [3.797, 4.378, 17.446], [6.9, 9.788, 20.392], [1.512, 9.853, 18.2], [0.9, 2.77, 18.215], [5.527, 2.786, 21.869], [5.481, 4.535, 19.91], [1.647, 6.292, 20.378], [2.763, 8.043, 20.094], [1.579, 6.244, 18.208], [8.011, 8.038, 20.105], [9.487, 8.039, 21.488], [5.655, 4.72, 17.842], [6.85, 6.306, 18.278], [5.483, 8.031, 19.91], [8.342, 2.786, 21.922], [9.489, 1.039, 21.487], [5.528, 6.284, 21.869], [4.415, 6.415, 12.925], [0.231, 4.541, 19.897], [0.2, 0.78, 17.829], [7.814, 2.4, 14.313], [6.886, 7.972, 15.918], [0.284, 2.792, 21.854], [3.818, 1.445, 15.391], [6.468, 2.841, 18.117], [4.23, 4.54, 21.49], [5.526, 9.788, 21.859], [1.694, 4.318, 13.884], [1.119, 4.811, 15.936], [2.765, 1.04, 20.092], [9.454, 9.579, 18.012], [4.23, 8.039, 21.49], [4.86, 6.382, 16.49], [9.511, 6.631, 17.916], [5.787, 0.946, 17.759], [2.761, 4.544, 20.094], [0.283, 6.29, 21.855], [6.946, 0.797, 14.044], [0.236, 1.046, 19.896], [4.231, 1.039, 21.489], [0.599, 5.846, 12.972], [9.0, 3.877, 16.91], [8.014, 1.038, 20.102], [2.795, 5.872, 16.547], [3.084, 2.791, 21.905], [3.084, 6.293, 21.91], [5.116, 2.411, 14.061], [9.675, 6.855, 10.937], [10.306, 8.338, 9.764], [1.048, 0.62, 14.462], [9.508, 2.849, 15.25], [8.121, 2.882, 11.418], [3.651, 4.452, 12.824], [10.319, 2.849, 11.378]]}, "structure_after_r2SCAN": {"cell_angstrom": [10.5, 10.5, 27.0], "elements": "O Si Si O O Si Si O O Si O O O O O O Si Si O O O O O Si O O O O O Si O O Si Si Si O O O O O Si O Si O O Si O Si O O O O O O Si Si Si O Si O Si O O O O O Si Si Si O O O O O O O Hf O O Hf Hf O Hf O Hf O O Hf O O O Hf O O Hf O Hf O O Hf O O O O Hf O O O Hf Hf O O O Hf O Hf O Hf O O O Hf O Hf O Hf O O O Hf O O Hf O O Hf O Hf O O O Hf O O O O Li Li In O O In", "tags": "01110110100100100000110011110000010110001101001101000110001101001101100012212112121121211212222111121122221221122221211121122112121112212211212211111111", "positions_angstrom": [[3.617, 1.126, 7.212], [9.495, 9.067, 14.354], [7.054, 1.804, 10.823], [7.749, 0.8, 9.792], [2.63, 7.328, 5.385], [7.529, 4.541, 11.694], [2.769, 1.589, 11.213], [6.095, 4.151, 5.622], [5.809, 0.919, 15.728], [1.507, 3.139, 6.008], [9.418, 0.23, 5.839], [1.84, 8.328, 9.829], [2.141, 4.634, 5.769], [0.182, 6.115, 5.831], [6.089, 2.763, 9.944], [10.441, 2.784, 5.676], [6.279, 2.517, 5.812], [1.749, 6.162, 6.161], [7.219, 9.412, 6.691], [8.988, 1.961, 7.762], [2.471, 10.506, 11.584], [8.456, 10.289, 14.145], [2.459, 2.173, 5.111], [8.832, 9.543, 6.792], [5.992, 4.317, 12.153], [4.211, 9.09, 10.25], [5.918, 6.357, 14.18], [2.871, 8.046, 12.305], [9.32, 8.074, 6.395], [2.61, 7.685, 8.481], [4.846, 8.746, 6.152], [6.202, 2.205, 7.411], [6.778, 5.261, 6.613], [5.617, 7.565, 15.262], [9.443, 6.507, 6.767], [6.494, 1.018, 12.077], [10.275, 1.259, 10.085], [1.699, 2.822, 7.603], [9.465, 6.393, 8.399], [7.808, 2.2, 5.361], [9.589, 6.589, 12.562], [5.326, 6.932, 11.127], [3.26, 8.761, 5.928], [10.327, 4.518, 10.118], [5.09, 1.649, 5.096], [9.194, 1.832, 6.137], [2.774, 1.544, 9.612], [2.803, 9.036, 11.022], [9.324, 9.931, 8.29], [7.778, 5.288, 10.268], [3.969, 6.852, 8.794], [2.619, 8.9, 7.406], [6.53, 4.688, 8.112], [9.016, 7.864, 13.352], [4.691, 3.418, 12.648], [3.077, 2.262, 8.239], [6.088, 8.315, 7.058], [6.265, 6.781, 6.568], [9.319, 5.71, 9.879], [0.532, 9.457, 13.909], [3.602, 1.123, 5.581], [4.179, 2.261, 11.641], [8.343, 5.433, 6.268], [1.749, 6.509, 7.769], [10.5, 3.54, 13.471], [8.473, 5.367, 12.709], [5.746, 3.326, 8.489], [9.162, 0.926, 9.011], [4.987, 7.725, 9.786], [5.972, 8.356, 8.691], [3.092, 10.142, 5.078], [4.138, 3.494, 8.339], [1.715, 2.518, 11.944], [0.204, 8.466, 19.824], [0.253, 10.218, 21.779], [3.887, 1.621, 17.309], [1.619, 10.216, 20.304], [1.974, 8.206, 16.157], [2.474, 3.069, 14.849], [6.868, 3.209, 20.323], [7.927, 8.455, 17.525], [5.456, 1.464, 19.834], [0.443, 8.472, 17.574], [2.839, 10.656, 14.634], [9.459, 4.96, 21.415], [2.894, 6.409, 14.427], [8.312, 10.214, 21.845], [-0.024, 5.037, 17.691], [10.442, 1.492, 15.844], [7.979, 4.959, 20.036], [9.593, 8.564, 15.898], [6.868, 6.71, 20.322], [3.054, 10.214, 21.839], [8.313, 6.713, 21.844], [1.618, 3.215, 20.302], [6.759, 10.135, 18.183], [2.401, 8.768, 14.311], [4.565, 8.401, 14.296], [3.823, 4.745, 17.369], [6.871, 10.211, 20.318], [1.485, 10.255, 18.103], [0.822, 3.184, 18.129], [5.498, 3.209, 21.795], [5.452, 4.959, 19.836], [1.618, 6.716, 20.304], [2.734, 8.466, 20.02], [1.564, 6.647, 18.139], [7.982, 8.461, 20.031], [9.458, 8.462, 21.414], [5.669, 5.116, 17.777], [6.838, 6.724, 18.204], [5.453, 8.455, 19.836], [8.312, 3.209, 21.848], [9.46, 1.463, 21.413], [5.498, 6.708, 21.795], [4.423, 6.588, 12.935], [0.202, 4.965, 19.823], [0.161, 1.165, 17.756], [7.768, 2.664, 14.26], [6.868, 8.367, 15.832], [0.255, 3.215, 21.78], [3.766, 1.716, 15.353], [6.454, 3.238, 18.042], [4.201, 4.963, 21.417], [5.497, 10.212, 21.786], [1.662, 4.622, 13.918], [1.105, 5.176, 15.904], [2.736, 1.464, 20.018], [9.429, 9.978, 17.917], [4.201, 8.462, 21.417], [4.813, 6.845, 16.494], [9.497, 7.034, 17.873], [5.748, 1.339, 17.718], [2.732, 4.968, 20.021], [0.254, 6.713, 21.781], [6.917, 1.037, 14.048], [0.207, 1.469, 19.823], [4.202, 1.462, 21.415], [0.544, 6.138, 13.018], [8.94, 4.326, 16.783], [7.985, 1.462, 20.028], [2.79, 6.236, 16.517], [3.055, 3.215, 21.831], [3.055, 6.716, 21.836], [5.055, 2.625, 13.997], [9.629, 6.978, 10.919], [10.254, 8.433, 9.741], [0.976, 0.898, 14.362], [9.448, 3.192, 15.191], [8.116, 2.98, 11.435], [3.594, 4.647, 12.765], [10.318, 2.912, 11.383]]}, "run_times": ["melt and quench of 2 cells with the learned potential PET-MAD, 64 runs (152 atoms): 3,425 to 6,943 s each on 4 vCPUs (AMD EPYC, Intel Xeon).", "r²SCAN relaxation, 128 runs (152 atoms): 103 to 882 s each on 16 vCPUs (AMD EPYC, Intel Xeon).", "HSE06 single point, 4 runs (152 atoms): 341 to 690 s each on 16 vCPUs (AMD EPYC, Intel Xeon)."]}